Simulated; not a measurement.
{"formula": "SrMg7Ag5", "space_group": "Imm2", "property": "Bader charges", "method": {"name": "r²SCAN, with Bader's analysis of an all-electron density by linearised augmented plane waves (LAPW), on the structure that was relaxed by PAW", "program": "The DFT code, after a first analysis in the DFT code", "known_error": "LAPW is used since a first analysis by PAW showed a very flat density between the atoms. There a small change of the density can create, remove or multiply the electrons outside the atoms, and the DFT code warns that even a small error or strain can change an atom's charge by over 1 e. We give no figure for LAPW's own error, and these values are for one functional, one volume and one k-mesh, and for its default basis. A larger basis can still change or remove a faint maximum."}, "notes": ["Sites are numbered by element in the order of the structure's list, and are given only where an element's atoms differ by 0.05 e or more.", "A Bader charge is not an oxidation state: in a salt it's usually smaller, and in an alloy it also counts how the atoms share the space.", "Our own script averages the atoms' charges, and gives any maximum of the density on a bond between two like atoms of a non-metal or metalloid to those atoms.", "Electrons between the atoms, as in an electride, count as an atom's unless the density has a maximum there."], "values": {"mean_charges_e": {"Sr": 1.29, "Mg": 1.19, "Ag": -1.9}, "charges_of_unlike_sites_e": {"Mg1": 1.04, "Mg2": 1.09, "Mg3": 1.25, "Mg4": 1.29, "Mg5": 1.18, "Ag1": -1.3, "Ag2": -2.05}, "mean_basin_volumes_Å3": {"Sr": 20.9, "Mg": 10.6, "Ag": 35.5}, "electrons_outside_the_atoms_per_formula_unit": 0.1}, "structure": {"cell": {"a": 5.654, "b": 9.897, "c": 9.788}, "sites": [["Sr", "2a", 0, 0, 0], ["Mg", "2a", 0, 0, 0.3393], ["Mg", "2a", 0, 0, 0.6455], ["Mg", "2b", 0, 0.5, 0.2657], ["Mg", "4d", 0, 0.2874, 0.4978], ["Mg", "4d", 0, 0.3492, 0.9813], ["Ag", "2b", 0, 0.5, 0.7127], ["Ag", "8e", 0.2487, 0.2542, 0.2432]], "relaxed_in": "r²SCAN", "starting_structure": "a calculated one from the Alexandria database"}, "ground_state": {"method": "r²SCAN", "program": "dft", "energy_above_hull_meV_per_atom": 41, "magnetic_order": "none"}, "notes_on_the_results": {"notes": ["The density has maxima away from the nuclei, whose 0.10 electrons per formula unit belong to no atom.", "The cell's one such maximum is faint: on the way to a nearby nucleus the density falls by only 0.031%. The charges of a formula unit's atoms add up to the electrons outside the atoms, and so depend on it too.", "A run by PAW on the same build, with a cutoff of 700 eV, has 0.09 electrons per formula unit outside the atoms, and the same charges within 0.01 e."]}, "run_times": {"this_property": ["r²SCAN single point with Bader charges (13 atoms, 320 k-points): 19 s on 16 vCPUs (Intel Xeon).", "r²SCAN all-electron LAPW single point with Bader charges (13 atoms, 320 k-points): 11 min on 4 vCPUs (Intel Xeon).", "r²SCAN single point with Bader charges (13 atoms, 320 k-points, 700 eV cutoff): 2.8 min on 4 vCPUs (Intel Xeon).", "Together these used 61 vCPU-minutes."]}}